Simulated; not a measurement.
{"formula": "Ni7Sn8", "space_group": "P2/m", "property": "orbital make-up of the electronic states", "method": {"name": "r²SCAN, with Löwdin's projections of the states", "program": "our DFT code", "known_error": "In our tests on 61 crystals, our DFT code and VASP agreed within 0.05 eV on a centre and 1 point on a share nine times in ten, but another choice of orbitals often changes a share by 10 to 60% of itself, and typically moves a centre by 0.1 eV, or by 0.3 for an early metal's d and 0.7 for a metal's p."}, "notes": ["Our DFT code projects the states on free atoms' orbitals, made orthogonal by Löwdin's method, and our own script averages over energy, so counts and shares are approximate.", "A shell's centre is the mean energy of the middle 80% of its filled states, over all its element's atoms, and its marks are the means around their 10% and 90% points. Its count includes its share of the bonds, so a formally empty shell has one too.", "Energies are from the Fermi level, and states are counted down to −12 eV, or −17 for Sn 5s and Sn 5p. A shell may have gaps between its marks, so its centre is a mean and needn't be a level. Weight in a distant band can pull a mark far out, and the centre too.", "Densities of states are of both spins, and are converged to about 5%, except beside narrow peaks and in dips. Those at the Fermi level are averaged over about 0.1 eV, so beside a steep edge they take in its tail.", "The rest of the states lies in shells that aren't named, such as most elements' outer s, or in no orbital, as between the atoms. Most metals' empty p shells aren't projected on, so their neighbours' counts and shares take in part of that weight.", "These states are calculated without spin–orbit coupling, which would split Sn 5p.", "The remaining notes are on the crystal's structure and ground state.", "r²SCAN puts grey tin, the reference for Sn, about 0.1 eV per atom too far below white tin, the metal (against the real difference in Mehl et al., arXiv:2010.07168). So a metal's formation energy can be about 0.1 eV too high for each Sn atom, as our fit to measured intermetallics also finds, with a wide scatter. That changes its energy above the hull only where elemental Sn is a competing phase."], "values": {"filled_shells": {"Ni 3d": {"electrons_per_atom": 8.9, "centre_eV": -2.06, "lower_mark_eV": -3.5, "upper_mark_eV": -1.0}, "Sn 5s": {"electrons_per_atom": 1.5, "centre_eV": -7.74, "lower_mark_eV": -10.6, "upper_mark_eV": -3.2}, "Sn 5p": {"electrons_per_atom": 2.7, "centre_eV": -3.8, "lower_mark_eV": -8.3, "upper_mark_eV": -0.9}}, "states_at_the_fermi_level_per_eV_per_atom": 0.35, "mean_states_per_eV_per_atom_in_ranges_from_the_fermi_level": {"−1.5 to 0 eV": 0.95, "−0.3 to 0 eV": 0.42, "0 to 0.3 eV": 0.32, "0 to 1.5 eV": 0.34}, "shares_at_the_fermi_level_percent": {"Ni 3d": 49, "Sn 5p": 38, "Sn 5s": 7, "the rest": 6}, "states_at_the_fermi_level_per_eV_per_atom_of_its_element": {"Ni 3d": 0.37, "Sn 5s": 0.046, "Sn 5p": 0.25}}, "structure": {"cell": {"a": 5.179, "b": 4.065, "c": 12.348, "beta": 100.68}, "sites": [["Ni", "1a", 0, 0, 0], ["Ni", "1d", 0.5, 0, 0], ["Ni", "1f", 0, 0.5, 0.5], ["Ni", "2m", 0.3728, 0, 0.2193], ["Ni", "2n", 0.1246, 0.5, 0.2931], ["Sn", "2m", 0.1471, 0, 0.8161], ["Sn", "2m", 0.2388, 0, 0.4301], ["Sn", "2n", 0.2768, 0.5, 0.0809], ["Sn", "2n", 0.3609, 0.5, 0.6687]], "relaxed_in": "r²SCAN", "starting_structure": "a calculated one from the Materials Project"}, "ground_state": {"method": "r²SCAN", "program": "our DFT code", "energy_above_hull_meV_per_atom": 15, "magnetic_order": "none"}, "notes_on_the_results": {"notes": ["Within 1.5 eV of the Fermi level the density of states, per eV and atom and averaged over about 0.1 eV, is highest (2.00) at the lower end of that range. Within 1.5 eV of the Fermi level it is lowest (0.29) at +0.45 eV."]}, "run_times": {"this_property": ["Our DFT code, r²SCAN single point with density of states (15 atoms, 189 k-points, 1,248-point k-mesh for the density of states): 54 s on 16 vCPUs (AMD EPYC)."]}}